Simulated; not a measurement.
{"formula": "TlScVCl6", "space_group": "P-31c", "property": "relaxed structure and formation energy", "method": {"name": "r²SCAN+U+rVV10 (U = 1 eV on V)", "program": "our DFT code", "known_error": "On oxides and halides with a U in our tests, it missed measured formation enthalpies by 0.03 eV per atom and volumes by 2% on average. Its competing phases and elements may have used any of our builds. Put on one zero, their energies agreed within 0.13 meV per atom in nine of ten, but about one magnetic run in fifty ended in another state."}, "notes": ["A learned potential took the relaxation's first steps, and DFT finished it. No distortion of lower symmetry was looked for, except any that an order of spins or orbitals brings, so the crystal may be unstable against one.", "The values with spin–orbit coupling rest on a further run, with no atom moved and the spins started along c. All the others leave it out. In our tests on six compounds, our DFT code and VASP differed by 0.01 eV per atom on average in the coupling's effect on the formation energy.", "The hull is built from a list of measured and predicted phases of these elements, in the same method. Most of those were relaxed by a learned potential and then loosely by DFT, which in a few left the potential's cell as it was.", "The energies of the metals with a U, and of O₂, F₂ and Cl₂, each have a shift that is fitted to measured formation enthalpies.", "Our list of phases has no other structure of this formula, so none was compared.", "In our tests on five chlorides and bromides, the gap in r²SCAN with a U was up to 1.5 eV too narrow.", "r²SCAN+U+rVV10 can choose the wrong magnetic order, or give one to a crystal that really has none."], "caution": "Some of these results are doubtful; see the notes after them.", "values": {"formation_energy_eV_per_atom": -1.871, "energy_above_hull_meV_per_atom": 23, "band_gap_eV": 2.18, "gap_is_direct": true, "least_direct_gap_eV": 2.18, "density_g_per_cm3": 3.39, "volume_Å3_per_atom": 27.88, "magnetic_order": "antiferromagnetic", "kind_of_order_is_decided_in_this_method": false, "net_moment_μB_per_formula_unit": 0.0, "formation_energy_with_spin_orbit_eV_per_atom": -1.85, "band_gap_with_spin_orbit_eV": 2.15, "dimensions_of_bonding": 3, "is_polar": false, "nearest_neighbours_Å": {"Sc–Cl": 2.49, "V–Cl": 2.49, "Tl–Cl": 3.15}, "neighbours": {"Tl": "6 Cl at 3.15 Å [TlCl₆ octahedron, angles 81 to 99°]", "Sc": "6 Cl at 2.49 Å [ScCl₆ octahedron, angles 84 to 96°]", "V": "6 Cl at 2.49 Å [VCl₆ octahedron, angles 84 to 96°]", "Cl": "1 Sc at 2.49 Å, 1 V at 2.49 Å (Sc–Cl–V 96°) and 1 Tl at 3.15 Å"}, "shortest_distances_of_other_pairs_Å": {"Sc–V": 3.71}, "lowest_mixture_of_other_formulas": [{"formula": "Tl3ScCl6", "space_group": "P4_2/m", "share_of_atoms": 0.37, "formation_energy_eV_per_atom": -1.712, "structure_is_by_analogy": true}, {"formula": "VCl2", "space_group": "P-3m1", "share_of_atoms": 0.333, "formation_energy_eV_per_atom": -1.623, "structure_is_from": "the Materials Project"}, {"formula": "ScCl3", "space_group": "R-3", "share_of_atoms": 0.296, "formation_energy_eV_per_atom": -2.426, "structure_is_from": "the Materials Project"}], "energy_above_that_mixture_meV_per_atom": 23}, "structure": {"cell": {"a": 6.426, "c": 14.035}, "sites": [["Tl", "2b", 0, 0, 0], ["Sc", "2c", "1/3", "2/3", 0.25], ["V", "2d", "2/3", "1/3", 0.25], ["Cl", "12i", 0, 0.367, 0.6483]], "relaxed_in": "r²SCAN+U+rVV10 (U = 1 eV on V)", "before_relaxation": {"source": "a calculated one from the Alexandria database", "space_group": "P-31c", "cell": {"a": 6.439, "c": 14.6}, "sites": [["Tl", "2b", 0, 0, 0], ["Sc", "2c", "1/3", "2/3", 0.25], ["V", "2d", "2/3", "1/3", 0.25], ["Cl", "12i", 0.0037, 0.3683, 0.6521]]}}, "notes_on_the_results": {"notes": ["The lowest orders that were compared lie within 1 meV per magnetic atom of each other, so in this method the crystal would order only below about 10 K, if at all, unless other pairs of spins couple more strongly.", "Through its 6 Cl, Tl shares corners with 6 Sc and 6 V. Through its 6 Cl, Sc shares edges with 3 V, and corners with 6 Tl. Through its 6 Cl, V shares edges with 3 Sc, and corners with 6 Tl.", "The formation energy is relative to hcp Tl, hcp Sc (ferromagnetic in r²SCAN+rVV10, unlike the real metal; the moments lower that metal by about 40 meV per Sc atom), V's fitted energy and Cl₂'s fitted energy.", "The relaxed crystal is itself among the listed phases, one from Alexandria.", "The magnetic order is undecided, since the lowest states are too close to rank with confidence.", "The gap depends on the order: in r²SCAN+U+rVV10 and on the same k-points, another state, with a net moment of 3.0 μB per formula unit, has a gap that is 0.09 eV narrower.", "Occupations of the d shells' natural orbitals, out of 1 for each spin, with U = 1 eV on V: V, majority 0.99 × 2, 0.98, 0.16 × 2 and minority 0.13 × 2, 0.03 × 3.", "The band gap is direct, at M. The valence bands are as high at L, to within 0.01 eV."]}, "run_times": {"relaxation_and_ground_state": ["The learned potential PET-OMat, first guess at the structure, which DFT may not use (18 atoms): 7 s on 4 vCPUs (AMD EPYC).", "Our DFT code, r²SCAN+U+rVV10 single point, 3 runs (18 atoms, 32 k-points, spin-polarised): from 29 s (light settings) to 48 s on 4 vCPUs (Intel Xeon), summing to 1.8 min.", "Our DFT code, r²SCAN+U+rVV10 single point, 4 runs (36 atoms, 16 k-points, spin-polarised, light settings): 20 to 35 s each on 16 vCPUs (Intel Xeon), summing to 1.9 min.", "Our DFT code, r²SCAN+U+rVV10 relaxation, 3 runs (18 atoms, spin-polarised): from 22 s to 38 s (both of those: 108 k-points, 2 steps) on 16 vCPUs (Intel Xeon), summing to 83 s.", "Our DFT code, r²SCAN+U+rVV10 single point (18 atoms, 32 k-points, light settings): 51 s on 4 vCPUs (Intel Xeon).", "Our DFT code, r²SCAN+U+rVV10 single point with band energies, 3 runs (18 atoms, spin-polarised): from 12 s (12 k-points, bands at 9 k-points) to 71 s (108 k-points, bands at 47 k-points) on 16 vCPUs (Intel Xeon), summing to 2.0 min.", "Our DFT code, r²SCAN+U+rVV10+SOC single point with band energies (18 atoms, 12 k-points, bands at 9 k-points): 16 s on 16 vCPUs (AMD EPYC).", "Together these used 1.7 vCPU-hours."]}}